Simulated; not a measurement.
{"formula": "LiAg2Cl4", "space_group": "Imma", "property": "band gap", "method": {"name": "HSE06, without phonons or spin–orbit coupling", "program": "dft", "known_error": "We have no test on such magnets, and in our tests on 44 magnetic insulators of 3d metals HSE06 missed the measured gap by 0.7 eV on average."}, "notes": ["Whether the gap is direct is judged in the zone of the magnetic cell, which is twice as large as the crystal's primitive cell and folds its bands.", "The remaining notes are on the crystal's structure and ground state.", "r²SCAN can choose the wrong magnetic order, or give one to a crystal that really has none."], "values": {"band_gap_eV": 0.82, "gap_type": "indirect", "least_direct_gap_eV": 0.88, "sizes_of_the_largest_moments_within_atomic_spheres_μB": {"Ag": 0.39, "Cl": 0.14}}, "structure": {"cell": {"a": 7.9, "b": 8.124, "c": 9.798}, "sites": [["Li", "4c", 0.25, 0.25, 0.25], ["Ag", "4a", 0, 0, 0], ["Ag", "4e", 0, 0.25, 0.6454], ["Cl", "8h", 0, 0.0347, 0.2495], ["Cl", "8i", 0.228, 0.25, -0.0037]], "relaxed_in": "r²SCAN", "starting_structure": "a calculated one from the Alexandria database"}, "ground_state": {"method": "r²SCAN", "program": "dft", "energy_above_hull_meV_per_atom": 31, "band_gap_eV": 0.07, "magnetic_order": "antiferromagnetic"}, "run_times": {"this_property": ["HSE06 single point with band energies, 3 runs (28 atoms, 3×3×3 k-mesh, spin-polarised): from 76 s (bands at 11 k-points) to 96 s (bands at 7 k-points) on 32 vCPUs (Intel Xeon), summing to 4.4 min.", "PBEsol+U single point, 2 runs (28 atoms, 4 k-points, spin-polarised): 12 to 17 s each on 4 vCPUs (Intel Xeon).", "PBEsol+U search for the lowest filling of the orbitals (28 atoms, 4 k-points, spin-polarised, light settings): 26 s on 4 vCPUs (Intel Xeon).", "Together these used 2.4 vCPU-hours."]}}